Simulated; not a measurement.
{"formula": "Mo3MnAl2C2", "space_group": "P3m1", "property": "magnetic ground state among collinear orders", "method": {"name": "r²SCAN", "program": "dft", "known_error": "On metals of V to Ni other than oxides and halides in our tests, it told rightly whether a magnet has a net moment or is an antiferromagnet in 82 of 96, made strong magnets' net moments 14% too large on average, and gave moments to 13 of 22 that have no magnetic order. Its competing phases and elements may have used any of our builds. Put on one zero, their energies agreed within 0.13 meV per atom in nine of ten, but about one magnetic run in fifty ended in another state."}, "notes": ["The moments are spins alone, and a site's is that within a sphere whose radius is about 0.4 of its atom's shortest bond.", "A label such as Mo1 counts that element's sites, in the structure's order.", "Moments that are too large can reverse the polarisation's sign, as they do in iron.", "In our tests r²SCAN made most magnetic metals' net moments too large, a few by over half. A weak moment can be several times too large, and even a large one may not be real."], "caution": "Some of these results are doubtful; see the notes after them.", "structure": {"cell": {"a": 2.985, "c": 13.23}, "sites": [["Mo", "1a", 0, 0, 0], ["Mo", "1a", 0, 0, 0.3283], ["Mo", "1b", "1/3", "2/3", 0.5126], ["Mn", "1b", "1/3", "2/3", 0.831], ["Al", "1a", 0, 0, 0.6737], ["Al", "1b", "1/3", "2/3", 0.165], ["C", "1c", "2/3", "1/3", 0.4204], ["C", "1c", "2/3", "1/3", 0.9072]], "relaxed_in": "r²SCAN", "starting_structure": "a calculated one, made by putting other elements into a structure from the Materials Project or the Crystallography Open Database and relaxing it with the learned potential PET-OMat"}, "values": {"magnetic_order": "ferromagnetic", "kind_of_order_is_decided_in_this_method": false, "net_moment_μB_per_formula_unit": 2.16, "magnetisation_T": 0.25, "site_moments_μB": {"Mo1": -0.11, "Mn": 2.31, "Al1": -0.05, "C2": -0.13}, "spin_polarisation_at_fermi_level_percent": -30, "list_of_orders": [{"order": "parallel spins", "energy_meV_per_magnetic_atom": 0}, {"order": "spins opposed in none of the Mn–Mn pairs at 2.99 Å, none at 5.18 Å and all at 13.21 Å", "energy_meV_per_magnetic_atom": 0.2}, {"order": "spins opposed in 1/3 of the Mn–Mn pairs at 2.99 Å, 2/3 at 5.18 Å and none at 13.21 Å", "energy_meV_per_magnetic_atom": 79}, {"order": "spins opposed in 2/3 of the Mn–Mn pairs at 2.99 Å, 1/3 at 5.18 Å and none at 13.21 Å", "energy_meV_per_magnetic_atom": 110}]}, "ground_state": {"method": "r²SCAN", "program": "dft", "energy_above_hull_meV_per_atom": 65}, "notes_on_the_results": {"notes": ["By their coarse meshes of k-points, the list's energies can be several meV off.", "The polarisation is averaged over about 0.1 eV, and is negative since it favours the minority spin.", "The magnetic order is undecided, since the lowest states are too close to rank with confidence. One of them has opposed spins and no net moment, and the values are for another.", "This is the lowest state found from ten collinear starts. The list's distances and energies, per Mn, are from rougher runs with fewer k-points, on the structure relaxed from parallel spins. With the two compared states relaxed and with the full k-points, the best other state lies 0.2 meV per Mn higher. The list leaves out further states, from +125 up."]}}